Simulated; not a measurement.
{"formula": "RbLiNd2S4", "space_group": "Cmcm", "property": "band gap", "method": {"name": "HSE06, without phonons or spin–orbit coupling", "program": "our DFT code", "known_error": "In our tests on six semiconductors with 4f electrons in the core, HSE06's gap was narrower than the measured one, mostly an edge of absorption, by 0.35 eV on average and by up to 0.6."}, "notes": ["HSE06's band edges were sought on its k-mesh, at points where the ground state's bands lie at or near their edges, and where its own levels pointed to a narrower gap. So a place that symmetry doesn't fix is usually taken from those bands, and is only rough.", "Real 4f levels can lie within the gap, and absorb light below it.", "Coordinates of k are in the reciprocal axes of the conventional cell.", "The remaining notes are on the crystal's structure and ground state.", "Nd is calculated as trivalent, with its 4f electrons held in the core, so their moment and levels are left out. Its PAW file is pslibrary's, regenerated with an added f projector that was set by agreement with VASP."], "values": {"band_gap_eV": 2.62, "gap_type": "indirect", "valence_top_at": "Γ", "conduction_bottom_at": "zone-boundary point k = (0, 1, 0)", "least_direct_gap_eV": 2.67, "least_direct_gap_at": "near k = (0, 1, 0.33)"}, "structure": {"cell": {"a": 4.153, "b": 13.885, "c": 14.255}, "sites": [["Rb", "4c", 0, 0.1063, 0.25], ["Li", "4c", 0, 0.8323, 0.25], ["Nd", "8f", 0, 0.366, 0.0602], ["S", "4a", 0, 0, 0], ["S", "4c", 0, 0.4206, 0.25], ["S", "8f", 0, 0.2611, 0.6095]], "relaxed_in": "r²SCAN+rVV10", "starting_structure": "a calculated one from the Alexandria database"}, "ground_state": {"method": "r²SCAN+rVV10", "program": "our DFT code", "energy_above_hull_meV_per_atom": 0, "band_gap_eV": 2.06, "magnetic_order_without_4f_moments": "none"}, "run_times": {"this_property": ["Our DFT code, HSE06 single point with band energies (16 atoms, 24 k-points, bands at 5 k-points): 93 s on 16 vCPUs (AMD EPYC)."]}}